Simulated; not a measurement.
{"formula": "SrZn2SnGe", "space_group": "I4mm", "property": "orbital make-up of the electronic states", "method": {"name": "r²SCAN, with Löwdin's projections of the states", "program": "our DFT code", "known_error": "In our tests on 61 crystals, our DFT code and VASP agreed within 0.05 eV on a centre and 1 point on a share nine times in ten, but another choice of orbitals often changes a share by 10 to 60% of itself, and typically moves a centre by 0.1 eV, or by 0.3 for an early metal's d and 0.7 for a metal's p."}, "notes": ["Our DFT code projects the states on free atoms' orbitals, made orthogonal by Löwdin's method, and our own script averages over energy, so counts and shares are approximate.", "A shell's centre is the mean energy of the middle 80% of its filled states, over all its element's atoms, and its marks are the means around their 10% and 90% points. Its count includes its share of the bonds, so a formally empty shell has one too.", "In our tests against measurement (in arXiv:1505.05245 and arXiv:2007.11150), r²SCAN put the d states of Zn and Cd 1.6 to 3.2 eV too high.", "Energies are from the Fermi level, and states are counted down to −17 eV. A shell may have gaps between its marks, so its centre is a mean and needn't be a level. Weight in a distant band can pull a mark far out, and the centre too.", "Densities of states are of both spins, and are converged to about 5%, except beside narrow peaks and in dips. Those at the Fermi level are averaged over about 0.1 eV, so beside a steep edge they take in its tail.", "The rest of the states lies in shells that aren't named, such as most elements' outer s, or in no orbital, as between the atoms. Most metals' empty p shells aren't projected on, so their neighbours' counts and shares take in part of that weight.", "The empty d shell of Sr is projected on for the shares, and not for the counts.", "The d shell of Sr is wide enough to take in part of the neighbours' states, so its weight at the Fermi level can be too high.", "These states are calculated without spin–orbit coupling, which would split Sn 5p."], "structure": {"cell": {"a": 4.534, "c": 10.942}, "sites": [["Sr", "2a", 0, 0, 0], ["Zn", "4b", 0, 0.5, 0.2373], ["Sn", "2a", 0, 0, 0.3732], ["Ge", "2a", 0, 0, 0.6196]], "relaxed_in": "r²SCAN", "starting_structure": "a calculated one from the Open Quantum Materials Database"}, "values": {"filled_shells": {"Zn 3d": {"electrons_per_atom": 10.0, "centre_eV": -7.93, "lower_mark_eV": -8.2, "upper_mark_eV": -7.7}, "Sn 5s": {"electrons_per_atom": 1.6, "centre_eV": -8.02, "lower_mark_eV": -10.4, "upper_mark_eV": -3.5}, "Sn 5p": {"electrons_per_atom": 3.8, "centre_eV": -3.03, "lower_mark_eV": -6.8, "upper_mark_eV": -0.9}, "Ge 4s": {"electrons_per_atom": 1.7, "centre_eV": -9.05, "lower_mark_eV": -10.7, "upper_mark_eV": -3.7}, "Ge 4p": {"electrons_per_atom": 3.8, "centre_eV": -3.23, "lower_mark_eV": -6.7, "upper_mark_eV": -1.1}}, "states_at_the_fermi_level_per_eV_per_atom": 0.21, "mean_states_per_eV_per_atom_in_ranges_from_the_fermi_level": {"−1.5 to 0 eV": 0.26, "−0.3 to 0 eV": 0.21, "0 to 0.3 eV": 0.17, "0 to 1.5 eV": 0.35}, "shares_at_the_fermi_level_percent": {"Sn 5p": 24, "Ge 4p": 19, "Sr 4d": 16, "Ge 4s": 4, "Sn 5s": 3, "Zn 3d": 1, "the rest": 33}, "states_at_the_fermi_level_per_eV_per_atom_of_its_element": {"Sr 4d": 0.17, "Zn 3d": 0.008, "Sn 5s": 0.028, "Sn 5p": 0.25, "Ge 4s": 0.039, "Ge 4p": 0.2}}, "ground_state": {"method": "r²SCAN", "program": "our DFT code", "energy_above_hull_meV_per_atom": 33, "magnetic_order": "none"}, "notes_on_the_results": {"notes": ["Within 1.5 eV of the Fermi level the density of states, per eV and atom and averaged over about 0.1 eV, is highest (0.54) at +0.60 eV. Within 1.5 eV of the Fermi level it is lowest (0.17) at +0.15 eV."]}, "run_times": {"this_property": ["Our DFT code, r²SCAN single point with density of states, 2 runs (5 atoms, 9×9×9 k-mesh, 16×16×16 k-mesh for the density of states): 56 to 63 s each on 4 vCPUs (AMD EPYC).", "Of these, the runs added for the analysis of the shells (methods run: r²SCAN) used 3.7 vCPU-minutes.", "Of these, the runs added for the analysis of the Fermi level (methods run: r²SCAN) used 4.2 vCPU-minutes.", "A calculation may also rest on runs that weren't added for it."]}}